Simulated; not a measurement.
{"formula": "TaFeB4", "space_group": "P6/mmm", "property": "magnetic ordering temperature, exchange couplings and magnons", "method": {"name": "r²SCAN linear response, with a classical Monte Carlo", "program": "The DFT code and UppASD 6.0.2"}, "notes": ["These values belong to the calculated collinear order, which may well not be the real one, and another order would have others.", "The spins are turned slightly, with all the electrons free to relax, and the energy is mapped on E = −Σ J e·e over pairs of unit vectors, so a positive J favours parallel spins.", "The response is on a k-mesh of 1,024 points, with 132 empty bands and a smearing of 0.1 eV.", "The model leaves out anisotropy, which can hold a collinear order against a small gain.", "The Curie–Weiss temperature is much rougher than an ordering temperature, and can have the wrong sign where couplings compete.", "A coupling's neighbours are the number of such pairs that an atom of its first site has, on average.", "The values leave out spin–orbit coupling.", "The remaining notes are on the crystal's structure and ground state.", "r²SCAN puts the magnetic metals Cr, Fe and Co too low in energy beside many of their compounds, so one that has been made can seem unstable, most of all where that element is among its competing phases.", "r²SCAN can give a metal moments that are too large, or that the real one lacks, and can choose the wrong order."], "caution": "Some of these results are doubtful; see the notes after them.", "values": {"neel_temperature_K": null, "mean_field_temperature_K": null, "curie_weiss_temperature_K": -855, "model_keeps_the_order": false, "magnon_bandwidth_meV": null, "mean_spins_with_what_they_induce_μB": {"Fe": 2.87}, "chief_couplings": [{"pair": "Fe–Fe", "distance_Å": 3.04, "neighbours": 6, "spins": "67% opposed", "J_meV": -34.3}, {"pair": "Fe–Fe", "distance_Å": 5.27, "neighbours": 4, "spins": "opposed", "J_meV": 5.1}, {"pair": "Fe–Fe", "distance_Å": 5.27, "neighbours": 2, "spins": "parallel", "J_meV": 1.4}, {"pair": "Fe–Fe", "distance_Å": 6.08, "neighbours": 4, "spins": "parallel", "J_meV": -8.7}, {"pair": "Fe–Fe", "distance_Å": 6.08, "neighbours": 2, "spins": "parallel", "J_meV": -0.6}, {"pair": "Fe–Fe", "distance_Å": 7.09, "neighbours": 8, "spins": "parallel", "J_meV": 6.1}, {"pair": "Fe–Fe", "distance_Å": 7.09, "neighbours": 4, "spins": "opposed", "J_meV": -5.6}, {"pair": "Fe–Fe", "distance_Å": 8.3, "neighbours": 4, "spins": "opposed", "J_meV": 2.1}, {"pair": "Fe–Fe", "distance_Å": 8.3, "neighbours": 8, "spins": "parallel", "J_meV": -0.9}, {"pair": "Fe–Fe", "distance_Å": 8.83, "neighbours": 4, "spins": "opposed", "J_meV": -5.2}, {"pair": "Fe–Fe", "distance_Å": 8.83, "neighbours": 8, "spins": "opposed", "J_meV": -1.2}, {"pair": "Fe–Fe", "distance_Å": 9.12, "neighbours": 2, "spins": "parallel", "J_meV": -2.4}, {"pair": "Fe–Fe", "distance_Å": 9.12, "neighbours": 4, "spins": "opposed", "J_meV": -0.6}]}, "structure": {"cell": {"a": 3.04, "c": 6.41}, "sites": [["Ta", "1a", 0, 0, 0], ["Fe", "1b", 0, 0, 0.5], ["B", "4h", "1/3", "2/3", 0.2613]], "relaxed_in": "r²SCAN", "starting_structure": "a calculated one from the Open Quantum Materials Database"}, "ground_state": {"method": "r²SCAN", "program": "dft", "energy_above_hull_meV_per_atom": 133, "magnetic_order": "antiferromagnetic"}, "notes_on_the_results": {"notes": ["In this calculation it is a metal.", "All of one atom's couplings add up to: Fe +97.6 meV. In such a sum each counts as positive where it favours this order. The model fades them out between 7 and 14 Å, and each sum is of the faded ones, though the chief couplings are given whole. Pairs that the crystal's symmetry relates have different couplings in this order, which no Heisenberg model on a rigid lattice would give. The couplings are therefore averaged, and then add up to: Fe +69.2 meV. In the model, parallel spins lie 145 meV per spin above this order, with the structure held.", "Cooled in UppASD, the model ends in a spiral or canted state, 38 meV per spin below this order. That gain is 52.4% of the cooled state's energy. In that state the Fe–Fe pairs at 3.04 Å that are parallel in this order have a mean cosine of −0.50, and the Fe–Fe pairs at 3.04 Å that are opposed in this order have a mean cosine of −0.50. That is for the averaged couplings. With those that were calculated, a small turn lowers this order's energy markedly, so a canted state or another order may lie lower.", "In a classical Monte Carlo (UppASD) the cooled state orders at 276 K, against 562 K in mean field. Since that state isn't the collinear order that was calculated, neither of its temperatures is given as a value. Couplings from small turns may not hold so far from the calculated order, so they suggest only that turning some spins would lower it. In one direction its order has next to no stiffness, since its layers or chains are hardly coupled or since couplings cancel, and a lone layer or chain of such spins never quite orders. So the Monte Carlo's figure is only an estimate: the temperature at which the order spreads across the finite sample that was simulated, or across one of its layers. Whether and where the real crystal orders would depend on its anisotropy and on quantum fluctuations, which are left out.", "The remaining notes are on the crystal's structure and ground state.", "In its magnetic order, a distortion strains the crystal by up to 0.2%, which is averaged out in the structure that is given."]}, "run_times": {"this_property": ["r²SCAN single point (12 atoms, 135 k-points, spin-polarised, light settings): 19 s on 4 vCPUs (Intel Xeon).", "r²SCAN single point with exchange couplings (12 atoms, 1,024 k-points, spin-polarised): 11 min on 16 vCPUs (AMD EPYC).", "UppASD, classical Heisenberg Monte Carlo temperature scan with the model's ground state (2 spins and 232 couplings per cell, supercells of some thousands of spins): 54 s on 16 vCPUs (Intel Xeon).", "Together these used 3.3 vCPU-hours."]}}